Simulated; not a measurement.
{"formula": "CeNi3In6", "space_group": "Pmmn", "property": "magnetic moments under pressure", "method": {"name": "r²SCAN, from cells of slightly less and more volume with the shape and atoms relaxed, at 0 K", "program": "dft", "known_error": "In our tests of r²SCAN on three strongly magnetic metals, the net moment's fall with pressure was within 12% of the measured one in two of them, but three times too small in YFe₂, and in 29 crystals whose d ln m/d ln V was 1 or more, another meta-GGA found no magnetic order in half, and typically differed by a factor of two in the rest."}, "notes": ["The remaining notes are on the crystal's structure and ground state.", "r²SCAN leaves the 4f electron of trivalent Ce at the Fermi level, which can make an insulator a metal. A partly filled 4f shell has several states in r²SCAN, and a calculation can end in one that is up to 0.1 eV per atom above the lowest.", "r²SCAN can give a metal moments that are too large, or that the real one lacks, and can choose the wrong order."], "caution": "Some of these results are doubtful; see the notes after them.", "structure": {"origin_choice": 2, "cell": {"a": 4.359, "b": 7.576, "c": 12.059}, "sites": [["Ce", "2a", 0.25, 0.25, 0.1757], ["Ni", "2b", 0.25, 0.75, 0.034], ["Ni", "4e", 0.25, 0.5752, 0.4342], ["In", "2a", 0.25, 0.25, 0.49], ["In", "2b", 0.25, 0.75, 0.2495], ["In", "4e", 0.25, 0.0516, 0.9165], ["In", "4e", 0.25, 0.5462, 0.6606]], "relaxed_in": "r²SCAN", "starting_structure": "a calculated one from the Materials Project"}, "values": {"log_moment_slope_with_log_volume": null, "hydrostatic_bulk_modulus_GPa": 84.1}, "ground_state": {"method": "r²SCAN", "program": "dft", "energy_above_hull_meV_per_atom": 13, "magnetic_order": "antiferromagnetic", "kind_of_order_is_decided_in_this_method": false}, "notes_on_the_results": {"notes": ["With 2% less and more volume (steps of 0.02 in ln V), and the shape and atoms relaxed, in the same magnetic order, the pressure changes by +1.76 and −1.60 GPa, which is a bulk modulus of 84.1 GPa. Each 1% of volume changes a by 0.30%, b by 0.29% and c by 0.41%.", "The integral of the spin density's size, which is 0.12 μB per atom, changes by −2.21% when squeezed and by +1.18% when stretched. Those make no single slope, as where the spin state changes. The squeezed side alone gives a d ln m/d ln V of 1.10 and the stretched side 0.59, and neither counts as a result.", "Its elastic constants didn't settle whether the structure is mechanically stable, and these results are for it with its symmetry kept.", "The remaining notes are on the crystal's structure and ground state.", "The magnetic order is undecided, since the lowest states are too close to rank with confidence."]}, "run_times": {"this_property": ["r²SCAN relaxation in a fixed cell, 2 runs (40 atoms, 120 k-points, spin-polarised): 78 min (5 steps) and 91 min (8 steps) on 16 vCPUs (AMD EPYC).", "r²SCAN relaxation in a fixed cell, 7 runs (40 atoms, 120 k-points, spin-polarised): from 78 min (3 steps) to 4.4 h (6 steps) on 32 vCPUs, summing to 22 h.", "r²SCAN relaxation in a fixed cell, with its SCF unconverged, 8 runs (40 atoms, 120 k-points, spin-polarised): 31 to 56 min each on 16 vCPUs, summing to 5.7 h.", "r²SCAN relaxation in a fixed cell, out of memory (40 atoms, 120 k-points, spin-polarised): 5 s on 32 vCPUs (Intel Xeon).", "Together these used 835 vCPU-hours."]}}